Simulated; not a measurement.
{"formula": "Rb2BeSiSe4", "space_group": "Fddd", "property": "Bader charges", "method": {"name": "r²SCAN+rVV10, with Bader's analysis of the density", "program": "our DFT code", "known_error": "In our tests on over 100 crystals, our DFT code's and VASP's mean charges of an element differed by 0.01 e in the median, and by about 0.3 e at most, in perchlorates, where our DFT code's match a calculation with all the electrons."}, "notes": ["A Bader charge is not an oxidation state: in a salt it's usually smaller, and in an alloy it also counts how the atoms share the space.", "Our own script averages the atoms' charges, and gives any maximum of the density on a bond between two like atoms of a non-metal or metalloid to those atoms.", "The remaining notes are on the crystal's structure and ground state.", "The gap in r²SCAN+rVV10 is typically 20 to 30% too narrow, by our tests."], "values": {"mean_charges_e": {"Rb": 0.83, "Be": 1.64, "Si": 2.3, "Se": -1.4}, "mean_basin_volumes_Å3": {"Rb": 29.5, "Be": 2.4, "Si": 7.9, "Se": 40.4}}, "structure": {"origin_choice": 2, "cell": {"a": 5.703, "b": 13.408, "c": 24.153}, "sites": [["Rb", "16g", 0.125, 0.125, 0.3048], ["Be", "8a", 0.125, 0.125, 0.125], ["Si", "8b", 0.125, 0.125, 0.625], ["Se", "32h", 0.1245, 0.2826, 0.4267]], "relaxed_in": "r²SCAN+rVV10", "starting_structure": "a calculated one from the Alexandria database"}, "ground_state": {"method": "r²SCAN+rVV10", "program": "our DFT code", "energy_above_hull_meV_per_atom": 12, "magnetic_order": "none"}, "run_times": {"this_property": ["Our DFT code, r²SCAN+rVV10 single point with Bader charges (16 atoms, 80 k-points): 81 s on 4 vCPUs (Intel Xeon)."]}}